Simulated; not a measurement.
{"formula": "LaNiSb", "space_group": "F-43m", "property": "surface energy and band edges", "of": {"face": "(1 1 0)", "termination": "LaNiSb, with LaNiSb at 2.33 Å beneath it as cut"}, "method": {"name": "r²SCAN on a slab, with HSE06 for the band edges that are marked so", "program": "dft", "known_error": "In our tests on ten faces, ionisation energies were on average 0.4 eV off in HSE06 and 0.8 in r²SCAN, and up to 1.1 and 1.7 too low (MgO), and seven faces' affinities 0.3 and 0.4 eV off on average, and up to 0.9 and 1.2; the surface energy is untested."}, "notes": ["The slab has no spin, so any moment that Ni would take up at the face is left out.", "The band edges are the crystal's own, and leave out the face's states in the gap.", "The cut breaks 13.0 La–Sb (3.30 Å), 6.5 La–Ni (2.86 Å) and 6.5 Ni–Sb (2.86 Å) bonds per nm², for the two new faces together.", "The slab is bare and stoichiometric. A learned potential (PET-OMat) chose its cut and starting positions, from which r²SCAN relaxed it, with its middle held. A reconstruction may have been missed.", "The values leave out spin–orbit coupling."], "caution": "The crystal's structure or ground state is in some doubt; see the notes after the results.", "structure": {"cell": {"a": 6.603}, "sites": [["La", "4a", 0, 0, 0], ["Ni", "4c", 0.25, 0.25, 0.25], ["Sb", "4b", 0.5, 0.5, 0.5]], "relaxed_in": "r²SCAN", "starting_structure": "a calculated one from the Open Quantum Materials Database", "slab": {"atoms": 30, "thickness_A": 23.3, "surface_cell": {"a": 4.67, "b": 6.6, "gamma": 90.0}}}, "values": {"surface_energy_J_per_m2": 0.98, "ionisation_energy_eV": 3.38, "electron_affinity_eV": 2.81, "ionisation_energy_hse06_eV": 3.45, "electron_affinity_hse06_eV": 2.77, "gap_at_face_eV": 0.32, "filled_surface_states_above_valence_top_eV": 0.14, "empty_surface_states_below_conduction_bottom_eV": 0.11, "tensile_surface_stress_averaged_over_directions_N_per_m": 1.3, "outer_atoms_move_out_from_slab_middle_A": {"La": 0.12, "Ni": -0.34, "Sb": 0.02}}, "ground_state": {"method": "r²SCAN", "program": "dft", "energy_above_hull_meV_per_atom": 88, "magnetic_order": "none"}, "notes_on_the_results": {"notes": ["The remaining notes are on the crystal's structure and ground state.", "Another structure of this formula, one from the Materials Project in space group P6_3/mmc, lies 33 meV per atom below the crystal.", "Without spin–orbit coupling, a narrow gap in r²SCAN of a compound of Sb, Te, Hg or Tl can be too wide as well as too narrow."]}, "run_times": {"this_property": ["The learned potential PET-OMat, first guess at the structure, which DFT may not use (3 atoms): 8 s on 4 vCPUs (AMD EPYC).", "The learned potential PET-OMat, screening and relaxations of candidate slabs, 3 runs (at most 128 atoms): from 25 s (1 face) to 77 s (8 faces) on 16 vCPUs, summing to 2.3 min.", "r²SCAN single point, 19 runs: from 7 s (3 atoms, 450 k-points) to 94 s (6 atoms, 1,428 k-points) on 4 vCPUs, summing to 8.9 min.", "r²SCAN single point, 12 runs (cell with vacuum): from 18 s (30 atoms, 30 k-points) to 3.5 min (36 atoms, 84 k-points) on 16 vCPUs, summing to 10 min.", "r²SCAN relaxation in a fixed cell, 10 runs (cell with vacuum): from 20 s (15 atoms, 25 k-points, 5 steps) to 67 s (30 atoms, 16 k-points, 5 steps) on 16 vCPUs, summing to 5.8 min.", "r²SCAN relaxation in a fixed cell (12 atoms, 25 k-points, cell with vacuum, 6 steps): 18 s on 4 vCPUs (AMD EPYC).", "r²SCAN single point with band energies, 4 runs (cell with vacuum): from 34 s (21 atoms, 36 k-points, bands at 28 k-points) to 2.1 min (36 atoms, 24 k-points, bands at 22 k-points) on 16 vCPUs, summing to 4.0 min.", "r²SCAN single point with band energies (3 atoms, 6×6×6 k-mesh, bands at 1 k-point): 6 s on 4 vCPUs (Intel Xeon).", "HSE06 single point with band energies (3 atoms, 6×6×6 k-mesh, bands at 2 k-points): 7 s on 16 vCPUs (AMD EPYC).", "HSE06 single point, 5 runs (cell with vacuum): from 42 s (15 atoms, 16 k-points) to 2.4 min (30 atoms, 9 k-points) on 16 vCPUs, summing to 6.1 min.", "Together these used 8.3 vCPU-hours.", "These runs were for 6 cuts of its faces together."]}}